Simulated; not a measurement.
{"formula": "Ca3ZnGa2", "space_group": "P4/mmm", "property": "optical response and colour of a metal", "method": {"name": "r²SCAN", "program": "dft", "known_error": "In our tests on 21 metals, its reflectance near 633 nm missed the measured one by 4 percentage points in the median, but by 19 to 28 in copper, TiN and AuAl₂, and in an earlier test by 38 in VN."}, "notes": ["The spectrum is that of independent particles, without local fields or spin–orbit coupling. The free electrons' damping isn't calculated, but taken as 0.1 eV. The transitions between bands are smeared by 0.1 eV, and their lifetimes, which would smooth peaks and dips, are left out.", "A reflectance is a flat surface's at normal incidence, and the colour is that of its mirror reflection in daylight. They and ε are means over polarisations. The film is free-standing and has that mean ε, and the sunlight is AM1.5G. The sphere is far smaller than the wavelength, and a value for a range is a mean over photon energy.", "The lowest plasmon is taken as the first energy at which ε₁ rises through zero with an ε₂ under 2, or under 5 if that zero is sharp. The strongest peak of energy loss can lie far higher. Over 8 eV ε₁ often grazes zero, so the plasmon can be many eV wide, and another zero could have counted. Its energy hasn't been tested against measurement."], "values": {"unscreened_plasma_energy_of_free_electrons_eV": 6.08, "polarisation_of_plasmon_and_onset": "none, as they are those of the mean ε", "lowest_plasmon_eV": 11.69, "interband_onset_eV": null, "reflectance_percent": {"450 nm": 57, "550 nm": 55, "633 nm": 65, "650 nm": 67}, "permittivity_at_633_nm": {"ε1": -8.4, "ε2": 9.1}, "interband_ε2": {"0.5 eV": 49, "0.75 eV": 23, "1 eV": 17, "1.25 eV": 14, "1.5 eV": 15, "2 eV": 8.5, "3 eV": 7.6, "5 eV": 4.6}, "plasmonic_quality_−ε1/ε2_at_633_nm": 0.92, "colour_CIELAB": {"L*": 80, "a*": 6, "b*": 1, "C*": 6}, "sunlight_absorbed_by_an_opaque_piece_percent": 30, "daylight_through_a_10_nm_film_percent": 40, "width_of_hyperbolic_range_eV": 0.0, "absorption_of_a_small_sphere_in_water_um2_per_um3": {"400 to 700 nm": 28, "700 to 1350 nm": 5.2}, "mean_interband_ε2_from_800_to_2500_nm": 22}, "structure": {"cell": {"a": 3.638, "c": 11.033}, "sites": [["Ca", "1a", 0, 0, 0], ["Ca", "2g", 0, 0, 0.3324], ["Zn", "1d", 0.5, 0.5, 0.5], ["Ga", "2h", 0.5, 0.5, 0.1661]], "relaxed_in": "r²SCAN", "starting_structure": "a calculated one from the Alexandria database"}, "ground_state": {"method": "r²SCAN", "program": "dft", "energy_above_hull_meV_per_atom": 54, "magnetic_order": "none"}, "notes_on_the_results": {"notes": ["The free electrons' plasma energy is 6.08 eV (6.1 across c and 6.0 along c). With the transitions between bands, the lowest plasmon lies at 11.69 eV, where the mean ε₁ rises through zero and ε₂, with the free electrons' part, is 0.35.", "Up to 8 eV, the mean ε₂ of the transitions between bands has a local peak of 50 at 0.5 eV. It is already over 1 at 0.3 eV, the lowest energy that is looked at, so no onset is given. A clear window, in which it stays under 1 just above the plasmon, is looked for only where the plasmon lies under 5 eV.", "At 633 nm, depending on the polarisation, it reflects 68% across c and 59% along c, a contrast of 9 points.", "The absorption of a small sphere of it in water has no strong, clear peak between 0.5 and 5 eV, but rises to 97 μm² per μm³ by 5 eV. The sphere's plasmon needs ε₁ near −3.5 and a small ε₂."]}, "run_times": {"this_property": ["r²SCAN single point with independent-particle optics (6 atoms, 392 k-points, 94 bands, k·p interpolation between the k-points): 50 s on 4 vCPUs (AMD EPYC)."]}}